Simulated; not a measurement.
{"material": "amorphous Al₅₅Ge₄₀Si₅ oxide", "family": "silicate glasses and oxynitrides", "design": {"base": "Al", "second": "Ge", "second_percent": 40, "third": "Si", "third_percent": 5, "fourth": null, "fourth_percent": 0, "nitrogen": 0}, "nominal_atomic_percent": {"Al": 20.18, "Ge": 14.68, "O": 63.3, "Si": 1.83}, "method": "One cell of this glass, which learned potentials quenched from the melt and DFT then relaxed. One cell's values scatter about the glass's. Springs kept the hot anions from pairing. So fast a quench leaves more disorder than a real glass has, and the composition may really crystallise or unmix. VASP then calculated the cells in r²SCAN+rVV10 at one k-point, without spin. A learned potential proposes how the ions follow a strain or a field, and directions in which it slides are pinned. That can leave one cell's modulus a fifth too high. The moduli are Voigt's averages, an upper bound. Neighbours are counted within 1.32 times the cation's usual distance to its three nearest anions, and their means are over the cations. The mean bond length averages each kind of bond's median. The formation energy is from the elements' crystals and molecules, with no correction. The electrons' responses are plain r²SCAN's. The spectrum is of independent electrons on a finer mesh, with the empty bands raised by HSE06's shift. Tauc's line is fitted where α is 30,000 to 200,000 per cm, and no gap is given where it ends well below the cells' lowest transitions. The index is at 633 nm, from ε∞ in a finite field, with that spectrum's dispersion.", "check_against_measurements": {"summary": "Against measurements on dense films and bulk glasses of oxides and oxynitrides, this method's mean error, and its root-mean-square error in a change, were: density 1% low and 5% (45 cases); Young's modulus 18% low and 21% (29 cases); index 1% high and 3% (34 cases); dielectric constant κ 3% low and 37% (76 cases); Tauc gap 13% low and 23% (31 cases, and 1 with no value). Over amorphous materials of all sorts, they were 1% high and 2% for 50 bond lengths, and 1% high and 13% for 53 coordination numbers. No formation energy or thermal conductivity was compared.", "properties": {"density": {"bar": "met", "least_change_taken_as_resolved": "12%"}, "Young's modulus": {"bar": "missed, with an error in a change of 21% (23% among films), against a bar of 11% and 64% for predicting no change", "least_change_taken_as_resolved": "26%"}, "refractive index": {"bar": "missed, with an error in a change of 4.1% among films, against a bar of 3.5% and 19% for predicting no change", "least_change_taken_as_resolved": "7%"}, "dielectric constant κ": {"bar": "missed, with an error in a change of 37% (45% among films), against a bar of 15% and 90% for predicting no change", "least_change_taken_as_resolved": "57%"}, "Tauc gap": {"bar": "missed, with an error in a change of 23%, against a bar of 9% and 39% for predicting no change", "least_change_taken_as_resolved": "26%"}, "mean bond length": {"bar": "missed, with an error in a change of 2.7% among films, against a bar of 2% and 22% for predicting no change", "least_change_taken_as_resolved": "4%"}, "mean coordination number": {"bar": "missed, with an error in a change of 13% (15% among films), against a bar of 10% and 69% for predicting no change", "least_change_taken_as_resolved": "17%"}}}, "atoms_in_the_cell": {"Al": 20, "Ge": 15, "O": 64, "Si": 2}, "density_g_per_cm3": 3.932, "youngs_modulus_gpa": 131.231, "mean_coordination": 4.703, "mean_bond_length_angstrom": 1.81, "formation_energy_ev_per_atom": -2.521, "static_dielectric_constant": 9.073, "refractive_index": 1.743, "tauc_gap_ev": 4.626, "bulk_modulus_gpa": 102.033, "shear_modulus_gpa": 51.037, "electronic_dielectric_constant": 2.98, "hse06_gap_between_levels_at_gamma_ev": 4.702, "failures": [], "structure_from_the_learned_potential": {"cubic_cell_side_angstrom": 10.478, "positions_angstrom": {"Al": [[9.286, 9.348, 5.18], [6.817, 1.233, 8.499], [0.638, 4.519, 5.519], [6.586, 7.348, 0.315], [8.181, 5.595, 5.142], [6.403, 1.341, 1.078], [1.21, 7.095, 4.234], [9.893, 10.438, 7.59], [3.602, 1.923, 1.668], [5.01, 9.801, 9.277], [5.141, 10.221, 6.126], [10.051, 7.267, 6.656], [3.933, 7.686, 0.087], [1.308, 2.033, 3.844], [5.118, 9.391, 2.052], [5.442, 5.082, 4.646], [8.1, 9.245, 2.069], [2.032, 9.211, 5.714], [5.302, 4.627, 1.081], [8.589, 5.735, 1.725]], "Ge": [[2.828, 5.052, 9.696], [1.133, 6.369, 1.287], [9.343, 0.997, 10.14], [0.05, 0.04, 2.339], [6.428, 3.754, 7.361], [2.139, 0.727, 9.584], [7.614, 1.445, 5.283], [0.137, 4.764, 8.236], [8.32, 3.578, 10.316], [3.594, 4.487, 6.631], [3.041, 4.529, 3.302], [9.258, 3.29, 3.051], [4.078, 7.276, 7.239], [7.849, 6.182, 8.381], [2.524, 9.422, 2.658]], "O": [[4.638, 7.995, 8.749], [6.352, 5.36, 8.114], [2.56, 7.934, 6.783], [5.336, 8.422, 6.035], [4.767, 5.003, 2.853], [9.402, 8.873, 7.041], [4.019, 3.961, 4.889], [7.782, 8.573, 4.876], [6.698, 10.334, 2.015], [9.338, 9.625, 3.319], [0.287, 6.489, 8.014], [5.674, 0.026, 7.751], [2.386, 1.749, 0.443], [1.33, 9.805, 1.381], [5.136, 6.37, 0.489], [0.407, 8.379, 5.247], [1.401, 0.197, 3.725], [8.932, 4.946, 9.148], [9.942, 3.983, 6.817], [9.267, 10.196, 0.94], [3.576, 8.342, 1.702], [2.648, 8.472, 4.187], [2.535, 1.664, 8.113], [8.507, 5.028, 3.437], [1.995, 5.497, 4.4], [7.199, 2.13, 6.876], [10.407, 1.791, 2.52], [4.497, 5.992, 6.033], [7.161, 4.848, 0.76], [3.259, 9.871, 9.618], [2.708, 2.772, 2.968], [9.09, 0.566, 5.799], [2.05, 4.977, 1.837], [1.061, 10.47, 6.718], [5.533, 8.487, 3.438], [7.968, 2.326, 3.807], [10.18, 6.079, 5.174], [5.271, 2.587, 1.574], [4.72, 3.299, 7.315], [8.45, 0.447, 8.68], [8.364, 6.484, 6.735], [6.193, 0.507, 4.978], [9.74, 2.633, 9.657], [2.375, 6.705, 10.407], [3.386, 0.067, 6.02], [1.878, 4.466, 6.785], [5.522, 8.822, 0.327], [6.985, 3.011, 9.035], [0.184, 3.476, 4.144], [0.387, 0.286, 9.242], [5.876, 0.755, 9.987], [3.955, 4.08, 0.06], [9.342, 3.999, 1.432], [1.273, 4.304, 9.495], [7.985, 1.951, 0.705], [0.957, 7.505, 2.581], [7.735, 7.515, 1.695], [6.617, 6.431, 4.529], [1.871, 2.193, 5.514], [7.596, 7.512, 9.399], [6.855, 4.323, 5.626], [3.575, 5.658, 8.204], [9.978, 6.333, 0.781], [3.894, 0.236, 2.366]], "Si": [[2.25, 1.144, 6.627], [6.304, 8.02, 4.72]]}}, "structure_relaxed_by_dft": {"cubic_cell_side_angstrom": 10.459, "positions_angstrom": {"Al": [[9.275, 9.343, 5.171], [6.799, 1.232, 8.488], [0.63, 4.518, 5.501], [6.57, 7.322, 0.324], [8.166, 5.584, 5.13], [6.404, 1.344, 1.096], [1.213, 7.089, 4.23], [9.872, 10.425, 7.582], [3.605, 1.925, 1.66], [5.019, 9.779, 9.271], [5.131, 10.202, 6.115], [10.031, 7.264, 6.644], [3.919, 7.685, 0.072], [1.312, 2.028, 3.829], [5.11, 9.373, 2.052], [5.436, 5.062, 4.634], [8.087, 9.227, 2.072], [2.033, 9.19, 5.72], [5.297, 4.621, 1.082], [8.571, 5.734, 1.727]], "Ge": [[2.826, 5.034, 9.691], [1.129, 6.381, 1.274], [9.326, 0.994, 10.122], [0.055, 0.033, 2.322], [6.419, 3.748, 7.359], [2.134, 0.704, 9.586], [7.595, 1.449, 5.266], [0.14, 4.746, 8.217], [8.312, 3.583, 10.293], [3.578, 4.463, 6.62], [3.038, 4.522, 3.3], [9.251, 3.279, 3.026], [4.08, 7.251, 7.231], [7.827, 6.186, 8.363], [2.516, 9.389, 2.648]], "O": [[4.639, 7.981, 8.739], [6.321, 5.368, 8.1], [2.556, 7.919, 6.792], [5.336, 8.403, 6.04], [4.768, 5.001, 2.848], [9.382, 8.864, 7.029], [4.01, 3.94, 4.876], [7.778, 8.553, 4.868], [6.692, 10.317, 2.022], [9.326, 9.609, 3.319], [0.295, 6.474, 7.99], [5.659, 0.027, 7.742], [2.376, 1.749, 0.449], [1.334, 9.786, 1.348], [5.111, 6.358, 0.481], [0.408, 8.367, 5.245], [1.397, 0.194, 3.699], [8.913, 4.944, 9.126], [9.904, 3.979, 6.788], [9.245, 10.161, 0.935], [3.576, 8.314, 1.7], [2.649, 8.452, 4.193], [2.537, 1.648, 8.112], [8.498, 5.016, 3.431], [1.983, 5.488, 4.399], [7.175, 2.118, 6.866], [10.385, 1.789, 2.502], [4.482, 5.973, 6.01], [7.144, 4.859, 0.758], [3.267, 9.834, 9.624], [2.698, 2.769, 2.947], [9.08, 0.579, 5.784], [2.058, 4.994, 1.831], [1.055, 10.456, 6.702], [5.506, 8.481, 3.449], [7.946, 2.321, 3.782], [10.161, 6.079, 5.156], [5.275, 2.593, 1.582], [4.709, 3.281, 7.31], [8.426, 0.442, 8.661], [8.344, 6.482, 6.715], [6.17, 0.511, 4.962], [9.728, 2.63, 9.616], [2.362, 6.709, 10.371], [3.381, 0.06, 6.014], [1.857, 4.434, 6.778], [5.522, 8.805, 0.334], [6.975, 3.011, 9.025], [0.188, 3.463, 4.136], [0.384, 0.274, 9.224], [5.872, 0.756, 9.986], [3.955, 4.055, 0.067], [9.333, 4.007, 1.41], [1.265, 4.289, 9.494], [7.983, 1.948, 0.705], [0.967, 7.52, 2.577], [7.712, 7.498, 1.708], [6.605, 6.416, 4.519], [1.884, 2.187, 5.495], [7.58, 7.512, 9.392], [6.848, 4.314, 5.623], [3.562, 5.64, 8.187], [9.95, 6.352, 0.784], [3.889, 0.236, 2.346]], "Si": [[2.25, 1.144, 6.619], [6.297, 8.004, 4.716]]}}, "run_times": ["melt and quench on the learned potential PET-MAD-S 1.6, 6 runs (98 to 101 atoms): 3,517 to 4,672 s each on 4 vCPUs (AMD EPYC, Intel Xeon).", "r²SCAN+rVV10 relaxation in VASP, 6 runs (98 to 101 atoms): 454 to 1,153 s each on 16 vCPUs (AMD EPYC, Intel Xeon).", "r²SCAN response to a field in VASP, 4 runs (98 to 101 atoms): 627 to 1,432 s each on 16 vCPUs (AMD EPYC, Intel Xeon).", "r²SCAN+rVV10 force constants in VASP, 4 runs (98 to 101 atoms): 671 to 963 s each on 16 vCPUs (AMD EPYC, Intel Xeon).", "r²SCAN+rVV10 elastic constants in VASP, 6 runs (98 to 101 atoms): 1,191 to 2,549 s each on 16 vCPUs (AMD EPYC, Intel Xeon).", "HSE06 levels in VASP, 4 runs (98 to 101 atoms): 149 to 208 s each on 16 vCPUs (AMD EPYC, Intel Xeon).", "r²SCAN optical spectrum in VASP, 4 runs (98 to 101 atoms): 428 to 533 s each on 16 vCPUs (AMD EPYC, Intel Xeon)."]}